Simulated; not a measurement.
{"formula": "Cs2AgF4", "space_group": "Cmce", "property": "the band gap in the modified Becke–Johnson potential, a semilocal stand-in for a hybrid", "method": {"name": "the mBJ potential, starting from the crystal as relaxed in r²SCAN", "program": "VASP 6.6.1", "run_in": "mBJ", "in_general": "Tran and Blaha's potential (2009) is made for gaps. It is self-consistent on the ground state's structure and magnetic order, without spin–orbit coupling. In our tests against measured gaps, it erred by 0.2 eV without bias for 29 common s–p semiconductors, where r²SCAN was 0.55 too low. mBJ averaged 0.7 too low for wide-gap insulators, 0.4 for empty d shells and 1.3 for copper(I). Open d shells can be far off. VASP gives the potential and its levels, and our own scripts find the band edges.", "caveats": ["The authors of mBJ fitted its two parameters to the measured band gaps of 23 solids, and this crystal may have been among them.", "An early structure has it in I4/mmm. This is the accepted orthorhombic one, with long and short Ag–F bonds in each layer."]}, "structure": {"cell": {"a": 14.309, "b": 6.45, "c": 6.45}, "sites": [["Cs", "8d", 0.3571, 0, 0], ["Ag", "4a", 0, 0, 0], ["F", "8d", 0.1491, 0, 0], ["F", "8f", 0, 0.2307, 0.2307]], "relaxed_in": "r²SCAN", "starting_structure": "a calculated one from the Materials Project"}, "values": {"band_gap_in_mBJ_in_eV": 1.82, "excess_of_the_least_direct_gap_over_the_band_gap_in_mBJ_in_eV": 0.06}, "notes_on_the_results": {"notes": ["Band gap in mBJ, by VASP, on the structure and in the magnetic order that r²SCAN gave: 1.82 eV, indirect, from Γ to the zone-boundary point k = (1, 0, 0.5). Both edges belong to the minority spin. The least direct gap within one spin is 1.87 eV, at a point near k = (0.08, 0.17, 0.17). Here k is in the reciprocal axes of the conventional cell.", "The potential's strength c, which follows from the cell's mean of |∇ρ|/ρ, is 1.45. Becke and Johnson's own potential has c = 1.", "Band gap in r²SCAN itself, by our DFT code in the ground state: 0.76 eV, from the top of the valence bands at Γ in the majority spin to the bottom of the conduction bands at the zone-boundary point k = (1, 0, 0.5) in the other.", "Moments within atomic spheres in mBJ: Ag 0.65 μB (r²SCAN has 0.56)."]}, "run_times": {"this_calculation": ["VASP, mBJ ground state and band-edge search, including its r²SCAN start (14 atoms, 64 k-points, spin-polarised): 20 min on 16 vCPUs (AMD EPYC)."]}}